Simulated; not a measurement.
{"title": "A matched pair for the selective deposition of HfO₂: Hf(NMe₂)₄, with aniline as the inhibitor, on oxidised Ru and on HfO₂", "precursor": "Hf(NMe₂)₄ [tetrakis(dimethylamido)hafnium]", "inhibitor": "aniline", "co-reactant": "H₂O [water]", "series": ["Selective deposition: Hf(NMe₂)₄ [tetrakis(dimethylamido)hafnium], after aniline, on two surfaces. The first is each member in turn, and the second is amorphous HfO₂ with 6.7 OH per nm²", "Selective deposition: Hf(NMe₂)₄ [tetrakis(dimethylamido)hafnium], after each inhibitor, on two surfaces. The first is a disordered RuO₂ layer on Ru(0001), with 3.8 OH per nm² (a model of ruthenium's native oxide), and the second is amorphous HfO₂ with 6.7 OH per nm²"], "method": "Plane-wave PAW DFT, on periodic slabs. Learned potentials quenched any glass and proposed the poses and paths, and r²SCAN+rVV10 refined the lowest, so it gives the structures, bond lengths and charges. The other functionals' energies are single points on those structures, with hybrids only where the slab has a gap. A lower pose or path may exist, and only a few sorts of first reaction were searched. On a layer those were up to three sorts at what is left of the surface, and one attack on the inhibitor.", "known_errors": "Such calculations failed our test of whether they predict a measured selectivity. A kinetic rule, which we fixed beforehand, turned their energies into a call of growth on one surface, on the other, or with no selectivity. It was right for 22 of 50 published cases (44%), where always saying “no selectivity” is right for 25. Of the 25 selective cases it got 6 and had 3 backwards, and it called 9 of the other 25 selective. Where all the functionals agreed it was right for 19 of 38. On 24 further cases it got 11, as does that same guess. This tests the slabs, the energies and that rule together, and says nothing of any one energy's accuracy. The simpler comparisons of rates that are given here weren't tested themselves, and neither they nor the methods' agreement should be read as a forecast of whether or where a film grows. Each surface is one small, ideal patch, which is taken to stay as it is. A rate is that of the most reactive site that was found, however scarce, so a face with few such sites can seem as reactive as one with many. Steps, grain boundaries, dirt, later reactions, the precursor's decomposition in the gas and the growth of nuclei are left out, so a ratio of first steps' rates isn't a film's selectivity. This method's transition states missed our check against measurements: r²SCAN+rVV10 put 18 of 19, mostly of small molecules on silicon and metals, lower against the gas than experiments do, and was off by 0.38 eV on average (76% of their mean size, or 3.7 decades in a rate at 250 °C), and rev-vdW-DF2 by 0.30 eV (59%). A second check judged r²SCAN+rVV10's mean errors by pass marks that we fixed beforehand. Its measurements are mostly of small molecules, and its desorptions mostly of weakly bound ones, near 200 K. The 55 free-energy barriers to desorption from metals were 22% off, mostly too high, which passes, but is no better than guessing one value for all (rev-vdW-DF2 was 30% off, mostly too low, and misses). Without Au and Ag r²SCAN+rVV10's error is 32%, which would miss. The 31 on bare oxides and graphite were 18% off, which passes (rev-vdW-DF2 was 29% off, and misses). The 20 prefactors of desorption were 1.5 decades off, mostly too high, which only just passes, but is no better than guessing one value for all. The 16 free-energy barriers to a first reaction on metals were 26% off, mostly too low, which misses (rev-vdW-DF2 was 26% off, mostly too low, and misses). The 14 free-energy barriers to a layer's decomposition on metals were 51% off, mostly too high, which misses, and is no better than guessing one value for all (rev-vdW-DF2 was 50% off, and misses). The worst was four times too high, in a perfect layer that left its fragments no free site, and 3 more layers gave no value. The 10 chances that a precursor reacts at a collision were 4.2 decades off, too high in 8, which misses, and is no better than guessing one value for all (rev-vdW-DF2 was 4.0 decades off, too high in 8, and misses). About half of those references are our estimates from the dose that saturates a face, whereas the calculation is for its best site. The 12 chances that H₂ or CH₄ reacts at a collision with a metal were 1.6 decades off, too high in 12, which passes (rev-vdW-DF2 was 1.0 decades off, too high in 10, and passes). The 43 full layers' densities were 27% off, which misses. On metals the outcome was right for 42 of 43 molecules that react on heating, and 18 of 27 that leave whole, which misses. Another 5 of its slowest cases hadn't ended. No rate was checked for a precursor of Mo, Ru or Hf, on a native oxide, or for any precursor on a layer.", "definitions": "Energies are electronic ones, in eV, with no zero-point term. A binding energy, a top and a reaction energy count from the surface and the molecule apart, and are negative where they lie lower. A reaction's top is its highest saddle, or what stands in for one, and its products may lie higher still. Its barrier is that top above the whole molecule's bound state, as it's given. No barrier was searched between that state and the gas or a path's start, so the desorption barrier is taken as the binding's size. A reaction's values are those of the site where its path was followed, and its product may lie lower at another. A table of the fastest reaction's rates takes each method's own fastest at each temperature. But on a layer each reaction's way in from the gas was followed too, and gives the top where it's the harder step. A layer's loss counts from the intact layer, with any co-reactant apart. It's that of one of the better-held molecules, so a weaker one may go sooner, and the last ones later. A method that has no value for it is given r²SCAN+rVV10's in the fates. Those and the uptakes are a freshly dosed layer's, before any co-reactant. A star marks what is bound to the surface, and ·H a molecule or ligand that has taken up a hydrogen.", "rates": {"about": "Rates are by transition-state theory, from each named method's energies on r²SCAN+rVV10's structures, with a value for each temperature. The spread is the range of the methods' logarithms. rev-vdW-DF2 and optB88-vdW are close kin, so their agreement shows little. Gases are ideal, with their translation, rigid rotation, symmetry number and spin. Calculated vibrations are r²SCAN+rVV10's harmonic ones, of the whole molecule and of the surface's light atoms that it engages. A small imaginary one counts as real, and any under 50 cm⁻¹ is raised to that. Estimated vibrations come from a rule of ours, which turns a gas's rigid motions into soft vibrations and is fitted to calculated ones, so their prefactors are only typical ones. On 919 calculated states, most of them outside that fit, it misses the free energy's thermal part by 12% on average (about 13-fold in a rate at 280 °C), and by far more with bulky ligands, so it's shifted to match a like calculated state where there is one. For a bulky precursor that is bonded or reacting on an insulator's layer, that shift instead comes from fits of ours to how tightly its structure is held, made on about 4,000 calculated states. With each face left out in turn, they miss those states' thermal part by 5% on average (about threefold in a rate at 250 °C). They're less sure in the most crowded states, and at a top that is no saddle. On a conductor's layer the same fits are used, and are less sure, since they were made on insulators. They're corrected there by half of their mean miss on the clean face, for that precursor or else for others. Every site is taken to cover 0.2 nm², to match the calculated one, to ignore its neighbours and to trap each molecule that strikes it while it's empty. Desorption follows from that by detailed balance. “At once” marks a constant over kT/h, about 10¹³ s⁻¹, where this theory fails and no spread is given. A reaction's rate is how fast an unreacted site is converted for good, if that were its only reaction. A product can fall back until its by-product leaves, or until a further step uses it up, which is assumed to take a second. Only the time that a site spends unreacted is counted, so a rate can exceed that step's. A layer's group that leaves as a molecule counts as lost only once it's in the gas. The rate includes the wait for a molecule, so it can't exceed the collisions, and methods that all reach that limit may still differ on the barrier. Tunnelling, other conformers and a weakly bound molecule's free gliding are left out, so the spread isn't the whole error. These are single steps on an ideal face, and not rates of growth.", "celsius": [150, 250, 350], "pressures_Pa": {"precursor": 10, "inhibitor": 100, "co-reactant": 100}}, "surfaces": {"oxidised Ru": {"is": "a disordered RuO₂ layer on Ru(0001), with 3.8 OH per nm² (a model of ruthenium's native oxide)", "note": "This is one patch of 1.6 nm², whose sites differ from each other and from other patches', and it has many forms of much the same energy. Its thickness and oxygen content were set, and not calculated. In r²SCAN+rVV10 some of its Ru have weak moments, which weren't checked against a measurement.", "work_function_eV": {"r²SCAN+rVV10": 5.54}}, "HfO₂": {"is": "amorphous HfO₂ with 6.7 OH per nm²", "note": "This is one patch of 1.2 nm² of one glass, whose sites differ from each other and from other patches'.", "slab's_band_edges_from_the_vacuum_eV": {"r²SCAN+rVV10": {"highest_filled": -5.69, "lowest_empty": -1.4}, "HSE06-D3(BJ)": {"highest_filled": -6.39, "lowest_empty": -1.07}}}}, "precursor_on_the_clean_surfaces": {"oxidised Ru": {"doubts": ["Some of these results are doubtful; see the notes after them."], "whole_molecule": {"held_by": "1 bond between its Hf and the face's O, 2 bonds between its N and the face's Ru and 1 hydrogen bond between its N and the face's H", "shortest_distances_Å": {"its Hf to the face's O": 2.12, "its N to the face's Ru": 2.06, "its N to the face's H": 2.29}, "its_most_stretched_bond": "Hf–N, by 11%", "bader_charge_of_the_bound_molecule_e": 0.63, "binding_energy_eV": {"r²SCAN+rVV10": -3.82, "rev-vdW-DF2": -3.02, "optB88-vdW": -3.39, "spread": "0.80 eV (21%)"}, "vibrations": "calculated", "desorption": {"log10_rate_constant_per_second": {"r²SCAN+rVV10": [-20.9, -12.5, -6.9], "rev-vdW-DF2": [-11.3, -4.8, -0.4], "optB88-vdW": [-15.7, -8.4, -3.4], "spread": [9.6, 7.7, 6.5]}}}, "fastest_reaction_by_r²SCAN+rVV10_at_250_C": {"equation": "O–H* + Hf(NMe₂)₄ → O–Hf(NMe₂)₃* + HNMe₂", "sort": "exchange of its NMe₂ with the face's O–H", "lengths_at_its_top_Å": {"O–H, parting": 2.15, "H–N, forming": 1.02, "Hf–O, forming": 2.83}, "vibrations": "calculated"}, "other_reactions": [{"equation": "Hf(NMe₂)₄ → C₈H₂₃HfN₄* + H*, by C–H scission (one of its paths)", "doubts": ["Some of these results are doubtful; see the notes after them."], "r²SCAN+rVV10": {"reaction_energy_eV": -3.46}, "notes_on_the_results": {"doubts": ["At 250 °C its product mostly falls back.", "Its reaction energy is that of a lower form of the product, to which no way was calculated."]}}, {"equation": "Hf(NMe₂)₄ → C₈H₂₃HfN₄* + H*, by C–H scission (one of its paths)", "r²SCAN+rVV10": {"reaction_energy_eV": -4.07}}], "notes_on_the_results": {"doubts": ["The face has rearranged under the bound molecule, in that 1 of its Ru–O bonds parted. The binding includes that, and no barrier to it was searched for.", "In r²SCAN+rVV10 the sizes of the face's moments grow by 3 μB in all under the bound molecule, and the binding includes that change.", "The single point of the bound molecule has a force of 0.17 eV/Å, where the run that made its structure had 0.02."]}}, "HfO₂": {"cell": "1.19 nm², 105 atoms before the gas, 1×1 k-points and 540 eV", "doubts": ["Some of these results are doubtful; see the notes after them."], "whole_molecule": {"held_by": "1 bond between its Hf and the face's O, 1 bond between its N and the face's Hf and 1 hydrogen bond between its N and the face's H", "shortest_distances_Å": {"its Hf to the face's O": 2.13, "its N to the face's Hf": 2.33, "its N to the face's H": 1.88}, "its_most_stretched_bond": "Hf–N, by 11%", "bader_charge_of_the_bound_molecule_e": 0.07, "binding_energy_eV": {"r²SCAN+rVV10": -2.19, "rev-vdW-DF2": -1.83, "optB88-vdW": -2.14, "HSE06-D3(BJ)": -2.18, "ωB97M-V": -2.24, "spread": "0.41 eV (19%)"}, "vibrations": "calculated", "desorption": {"log10_rate_constant_per_second": {"r²SCAN+rVV10": [-2.5, 2.2, 5.5], "rev-vdW-DF2": [5.7, 8.3], "optB88-vdW": [-1.9, 2.7, 5.9], "HSE06-D3(BJ)": [-2.4, 2.3, 5.5], "ωB97M-V": [5.0]}}}, "fastest_reaction_by_r²SCAN+rVV10_at_250_C": {"equation": "O–H* + Hf(NMe₂)₄ → O–Hf(NMe₂)₃* + HNMe₂", "doubts": ["Some of these results are doubtful; see the notes after them."], "sort": "exchange of its NMe₂ with the face's O–H", "lengths_at_its_top_Å": {"O–H, parting": 1.1, "Hf–O, forming": 2.56}, "vibrations": "calculated and estimated", "notes_on_the_results": {"doubts": ["Another proposed path, which might be lower, came to nothing in DFT."]}}, "other_reactions": [{"equation": "Hf(NMe₂)₄ → HfC₈H₂₄N₄(H)*, with what it took from the face in brackets", "no_result": "DFT followed it, but its top, its product or its rate was unsound, so its values are left out. As calculated it wasn't clearly faster than those that are given, though it might be."}, {"equation": "Hf(NMe₂)₄ → Hf(NMe₂)₃* + NMe₂*", "no_result": "DFT followed it, but its top, its product or its rate was unsound, so its values are left out. As calculated it wasn't clearly faster than those that are given, though it might be."}], "notes_on_the_results": {"doubts": ["The face has rearranged under the bound molecule, in that 1 of its Hf–O bonds parted. The binding includes that, and no barrier to it was searched for."]}}}, "inhibitor_on_the_clean_surfaces": {"oxidised Ru": {"whole_molecule": {"held_by": "1 bond between its N and the face's Ru and 2 hydrogen bonds between its H and the face's O", "shortest_distances_Å": {"its N to the face's Ru": 2.12, "its H to the face's O": 1.83}, "its_most_stretched_bond": "N–C, by 3%", "bader_charge_of_the_bound_molecule_e": 0.29, "binding_energy_eV": {"r²SCAN+rVV10": -1.9, "rev-vdW-DF2": -1.52, "optB88-vdW": -1.77, "spread": "0.38 eV (20%)"}, "vibrations": "calculated", "desorption": {"log10_prefactor_per_second_at_250_C": 18.4, "log10_rate_constant_per_second": {"r²SCAN+rVV10": [-2.7, 1.4, 4.1], "rev-vdW-DF2": [1.8, 5.0], "optB88-vdW": [-1.2, 2.5, 5.1]}}}, "fastest_reaction_by_r²SCAN+rVV10_at_250_C": {"equation": "OH* + aniline → NHPh* + H₂O", "sort": "condensation of its N–H with the face's O–H group", "desorption_barrier_of_the_by_product_eV": {"r²SCAN+rVV10": 0.97, "rev-vdW-DF2": 0.82, "optB88-vdW": 0.84, "spread": "0.15 eV (15%)"}, "vibrations": "calculated", "notes_on_the_results": {"doubts": ["Its energy rises all the way to its products, with no transition state.", "A path with a saddle 0.39 eV lower was passed over, for its poorer product or its other stages."]}}, "other_reactions": [{"equation": "aniline → NHPh* + H*, by N–H scission", "no_result": "DFT followed it, but its top, its product or its rate was unsound, so its values are left out. As calculated it wasn't clearly faster than those that are given, though it might be."}]}, "HfO₂": {"cell": "1.19 nm², 105 atoms before the gas, 1×1 k-points and 540 eV", "whole_molecule": {"held_by": "1 bond between its N and the face's Hf and 1 hydrogen bond between its H and the face's O", "shortest_distances_Å": {"its N to the face's Hf": 2.45, "its H to the face's O": 1.93}, "bader_charge_of_the_bound_molecule_e": 0.05, "binding_energy_eV": {"r²SCAN+rVV10": -1.4, "rev-vdW-DF2": -1.18, "optB88-vdW": -1.42, "HSE06-D3(BJ)": -1.54}, "vibrations": "calculated", "desorption": {"log10_prefactor_per_second_at_250_C": 18.3, "log10_rate_constant_per_second": {"r²SCAN+rVV10": [3.1, 6.0, 8.0], "rev-vdW-DF2": [5.7, 8.1, 9.7], "optB88-vdW": [2.8, 5.8, 7.8], "HSE06-D3(BJ)": [1.4, 4.7, 6.9], "ωB97M-V": [1.9, 5.1, 7.2], "spread": [3.4, 2.8]}}}, "fastest_reaction_by_r²SCAN+rVV10_at_250_C": {"equation": "OH* + aniline → NHPh* + H₂O", "sort": "condensation of its N–H with the face's O–H group", "lengths_at_its_top_Å": {"N–H, parting": 1.44, "H–O, forming": 1.11, "Hf–N, forming": 2.28}, "desorption_barrier_of_the_by_product_eV": {"r²SCAN+rVV10": 0.63, "rev-vdW-DF2": 0.58, "optB88-vdW": 0.65, "HSE06-D3(BJ)": 0.58, "ωB97M-V": 0.6, "spread": "0.07 eV (11%)"}, "vibrations": "calculated", "log10_prefactor_per_second_at_250_C": 13.2}, "other_reactions": [{"equation": "aniline → aniline*, which only swaps a proton with the face", "doubts": ["Some of these results are doubtful; see the notes after them."], "r²SCAN+rVV10": {"reaction_energy_eV": -1.37}, "notes_on_the_results": {"doubts": ["At 250 °C its product mostly falls back.", "Its saddle is very loose, or another motion's.", "Bonds other than its own changed too, and the energies include that.", "Its product is the whole molecule again, so its energy is no scission's, and its rate is only that of the swap."]}}]}}, "inhibitor_layers": {"oxidised Ru": {"form": "a layer of C₆H₆N from aniline, held by N–Ru bonds, in place of some of the face's OH (aniline + OH* → C₆H₆N* + H₂O)", "doubts": ["Some of these results are doubtful; see the notes after them."], "molecules_in_the_cell": 6, "molecules_per_nm2": 3.8, "height_Å": 4.5, "bonds_to_the_face": {"N–Ru": {"for_each_molecule": 1.8, "mean_Å": 2.09}}, "hydrogen_bonds": {"its N–H to the face's O": {"for_each_molecule": 0.3, "mean_Å": 2.11}}, "share_of_the_face_hidden_from_above": 0.87, "widest_opening_from_above_Å": 1.6, "widest_opening_with_one_missing_Å": 3.6, "energy_of_adding_the_first_eV": {"r²SCAN+rVV10": -0.81, "rev-vdW-DF2": -0.76, "optB88-vdW": -0.82, "spread": "0.06 eV (7%)"}, "loss_by_H₂O": {"equation": "C₆H₆N* + H₂O → aniline + OH*", "doubts": ["Some of these results are doubtful; see the notes after them."], "reaction_energy_with_the_by_product_in_the_gas_eV": {"r²SCAN+rVV10": 0.74, "rev-vdW-DF2": 0.86, "optB88-vdW": 0.97, "spread": "0.23 eV (31%)"}, "vibrations": "calculated", "log10_rate_per_molecule_per_second": {"r²SCAN+rVV10": [-4.4, -0.3, 1.0], "rev-vdW-DF2": [-1.4, -0.8], "optB88-vdW": [-5.1, -2.2, -1.0]}, "notes_on_the_results": {"doubts": ["A stretch of its way has no located saddle, and a higher one may lie there.", "The energy of C₆H₆N* + H₂O → aniline + OH* with its by-product in the gas is that of the settled product, which is taken to form as that leaves. No barrier to its settling was searched for, so the rate is an upper limit.", "This is of H₂O's binding. The program warned of the electronic state or energy of the bound molecule (changed spin)."]}}, "notes_on_the_results": {"doubts": ["Its first molecule's energy is -0.81 eV in r²SCAN+rVV10, where the separate calculation of its reactions on the clean face gave -0.07, at another site or in another pose or cell.", "The layer with a hole lies 0.3 eV above the best packing of as many molecules, and one of its face's atoms is 1.0 Å from its place on the clean face. So the hole may be more reactive than a site that was never filled.", "The program warned of the cell with 5 molecules (changed spin)."]}}, "HfO₂": {"form": "a layer of C₆H₆N from aniline, held by N–Hf bonds, in place of some of the face's OH (aniline + OH* → C₆H₆N* + H₂O)", "molecules_in_the_cell": 5, "molecules_per_nm2": 4.2, "height_Å": 4.2, "bonds_to_the_face": {"N–Hf": {"for_each_molecule": 1.6, "mean_Å": 2.26}}, "share_of_the_face_hidden_from_above": 0.95, "widest_opening_from_above_Å": 1.2, "widest_opening_with_one_missing_Å": 2.3, "face's_protons_left_in_the_cell": {"O–H": 3}, "energy_of_adding_the_first_eV": {"r²SCAN+rVV10": 0.23, "rev-vdW-DF2": 0.34, "optB88-vdW": 0.24, "HSE06-D3(BJ)": 0.04, "ωB97M-V": 0.19, "spread": "0.30 eV (130%)"}, "loss_by_heat": {"equation": "C₆H₆N* + H* → aniline", "doubts": ["Some of these results are doubtful; see the notes after them."], "reaction_energy_with_the_by_product_in_the_gas_eV": {"r²SCAN+rVV10": 1.11, "rev-vdW-DF2": 0.84, "optB88-vdW": 1.06, "HSE06-D3(BJ)": 1.26, "ωB97M-V": 1.13, "spread": "0.42 eV (38%)"}, "vibrations": "calculated and estimated", "log10_rate_per_molecule_per_second": {"r²SCAN+rVV10": [4.8, 6.9], "rev-vdW-DF2": [6.7, 8.0], "optB88-vdW": [0.9, 4.2, 6.4], "HSE06-D3(BJ)": [0.2, 3.6, 5.9], "ωB97M-V": [0.3, 3.7, 6.0]}, "notes_on_the_results": {"doubts": ["A stretch of its way has no located saddle, and a higher one may lie there.", "Its top has no imaginary vibration among the atoms that were moved, so it's very flat, or needs more of the face to move.", "The layer is crowded, in that its weakest molecule gains 0.5 eV less than a lone one in r²SCAN+rVV10. Any one molecule's loss can relieve that, so a fast loss may only thin the layer."]}}, "loss_by_H₂O": {"equation": "C₆H₆N* + H₂O → aniline + OH*", "doubts": ["Some of these results are doubtful; see the notes after them."], "reaction_energy_with_the_by_product_in_the_gas_eV": {"r²SCAN+rVV10": -0.2, "rev-vdW-DF2": -0.23, "optB88-vdW": -0.03, "HSE06-D3(BJ)": 0.04, "ωB97M-V": -0.04, "spread": "0.27 eV (135%)"}, "vibrations": "calculated", "log10_rate_per_molecule_per_second": {"r²SCAN+rVV10": [4.2, 4.4, 4.0], "rev-vdW-DF2": [3.8, 3.4, 3.1], "optB88-vdW": [4.4, 4.0, 3.7], "HSE06-D3(BJ)": [3.1, 2.9, 2.7], "ωB97M-V": [3.4, 3.1]}, "notes_on_the_results": {"doubts": ["A stretch of its way has no located saddle, and a higher one may lie there.", "One of its bonds parts where no saddle was located, so its saddle is that of another stage.", "The layer is crowded, in that its weakest molecule gains 0.5 eV less than a lone one in r²SCAN+rVV10. Any one molecule's loss can relieve that, so a fast loss may only thin the layer."]}}, "notes_on_the_results": {"doubts": ["At 200 °C, with the inhibitor at 100 Pa and what it gives off at 0.1 Pa, this layer's free energy is about 1.2 eV a cell above that of the clean face, by r²SCAN+rVV10 and a lone molecule's thermal terms. So it would fill only with more of the inhibitor, or less of that gas."]}}}, "precursor_on_a_layer_with_one_molecule_missing": {"oxidised Ru": {"note": "These take the layer as given, though r²SCAN+rVV10 doesn't show it to stay at 150 °C.", "whole_molecule": {"held_by": "no bond or hydrogen bond, going by distances", "shortest_distances_Å": {"its Hf to an inhibitor's H": 3.11}, "height_of_its_Hf_above_the_undisturbed_layer's_highest_heavy_atom_Å": -0.2, "bader_charge_of_the_bound_molecule_e": 0.13, "binding_energy_eV": {"r²SCAN+rVV10": -1.01, "rev-vdW-DF2": -0.82, "optB88-vdW": -1.28, "spread": "0.46 eV (46%)"}, "vibrations": "estimated", "desorption": {"log10_prefactor_per_second_at_250_C": 19.1, "log10_rate_constant_per_second": {"r²SCAN+rVV10": [8.3, 10.4, 11.8], "rev-vdW-DF2": [10.7, 12.3, "at once"], "optB88-vdW": [5.2, 7.9, 9.6], "spread": [5.5, 4.4, null]}}}, "other_reactions": [{"equation": "Hf(NMe₂)₄ → C₈H₂₃HfN₄* + H*, by C–H scission", "r²SCAN+rVV10": {"reaction_energy_eV": -1.52}, "notes_on_the_results": {"doubts": ["At 250 °C its product mostly falls back."]}}, {"equation": "[C₆H₅N]H* + Hf(NMe₂)₄ → [C₆H₅N]Hf(NMe₂)₃* + HNMe₂, where the inhibitor's group is in square brackets", "doubts": ["Some of these results are doubtful; see the notes after them."], "notes_on_the_results": {"doubts": ["Other bonds changed too, or an inhibitor was pushed up, and the energies include that."]}}]}}, "comparison": {"about": "These are calculated steps on ideal slabs, and no forecast of whether or where a film grows, even where the methods agree. A rule that we built on such steps called 22 of 50 published cases of selective deposition rightly (44%), where always saying “no selectivity” gets 25. What follows comes from the same states as the rates above. The precursor's uptake is how often an empty site gains it for at least a second. Where the bound molecule stays that long, every collision is assumed to count, less any that a calculated saddle before that state turns back. Otherwise it's the collisions times the chance of its likeliest reaction that leaves its central atom there. It has a range where a product can fall back or carry that atom off, or where the whole molecule, if it ignored its neighbours, would fill most sites but leaves within a second, as the further step that uses that state up takes a second or no time. Where r²SCAN+rVV10 has a by-product leave within that second, its calculated exit is the further step, and gives no range. By our own criterion the inhibitor stays where a lone molecule takes the layer's form within 100 s at 100 Pa, and then can't return to the gas within a second. A form that loses an H to a metal, or an acidic one to a bare metallic nitride's N or a metal's adsorbed O (whose hop to the metal is assumed), stays instead unless it's over 0.2 eV uphill in free energy, with that H adsorbed or gone as H₂ at 0.1 Pa, and always where we lack the H's energy. The layer is then taken to be complete, unless heat removes one of its molecules, or takes one over the top of a scission on a metal (other than a β hydrogen's), within a second, which may only thin it, and the precursor then has no rate. Nor has it where a form that wouldn't last crosses such a top, or loses one of two fragments other than H, sooner than it returns to the gas. Otherwise, where no form stays the surface is taken to be clean, though a few molecules may still break there, and where only another form does, whose layer wasn't calculated, the precursor has no rate. A layer is full by our own cut-off on what a further molecule gains, and a missing molecule's site is as it was before the inhibitor came. Further bonds, cross-links and reactions of a molecule's leftover ligands are left out, and only a few sorts of loss were searched. A form that has given off a by-product is assumed not to return, though on a hydroxylated oxide it might, by taking a neighbouring OH's proton.", "the_inhibitor's_fate": {"oxidised Ru": {"note": "These leave out its decomposition, which has no calculated rate.", "r²SCAN+rVV10": ["stays in another form", "stays unless it decomposes", "stays unless it decomposes"], "rev-vdW-DF2": ["stays unless it decomposes", "stays unless it decomposes", "stays unless it decomposes"], "optB88-vdW": ["stays in another form", "stays unless it decomposes", "stays unless it decomposes"]}, "HfO₂": {"r²SCAN+rVV10": ["thins or decomposes", "thins or decomposes", "thins or decomposes"], "rev-vdW-DF2": ["thins or decomposes", "thins or decomposes", "thins or decomposes"], "optB88-vdW": ["thins or decomposes", "thins or decomposes", "thins or decomposes"], "HSE06-D3(BJ)": ["thins or decomposes", "thins or decomposes", "thins or decomposes"], "ωB97M-V": ["reacts too slowly to stay", "thins or decomposes", "thins or decomposes"]}}, "log10_of_the_precursor's_uptake_on_oxidised Ru_over_that_on_HfO₂": {"without the inhibitor": {"r²SCAN+rVV10": [0.0, 0.0, 0.0], "rev-vdW-DF2": [0.0, 0.0, 0.2], "optB88-vdW": [0.0, 0.0, 0.0], "spread": [0.0, 0.0, 0.2]}}, "at_250_C": {"the inhibitor": "By r²SCAN+rVV10, on oxidised Ru the inhibitor stays unless it decomposes, and on HfO₂ it thins or decomposes. On oxidised Ru H₂O removes a better-held molecule of the layer in very roughly 10^0 s (C₆H₆N* + H₂O → aniline + OH*, +0.7 eV). What that leaves can differ from the calculated gap. On oxidised Ru no rate is given for the layer's loss by heat. On HfO₂ heat removes a better-held molecule of the layer in very roughly 10^-5 s (C₆H₆N* + H* → aniline, +1.1 eV). What that leaves can differ from the calculated gap. On HfO₂ H₂O removes a better-held molecule of the layer in very roughly 10^-4 s (C₆H₆N* + H₂O → aniline + OH*, -0.2 eV). What that leaves can differ from the calculated gap.", "without the inhibitor": "By r²SCAN+rVV10, on oxidised Ru the precursor binds by 3.8 eV and stays, and is assumed to be taken up at every collision, which is an upper limit, as any barrier on its way in is left out. On oxidised Ru the face has to rearrange to reach its bound state. On HfO₂ the precursor is taken up by reacting (O–H* + Hf(NMe₂)₄ → O–Hf(NMe₂)₃* + HNMe₂), at about 10^4 s⁻¹. Its calculated uptake is within tenfold on the two by all 3 methods. It's over 1 s⁻¹ on both by all 3 methods."}}, "run_times": {"about": "Measured hours of all the calculations that this pair draws on, most of which other records share. A card is a GPU.", "programs": ["dft", "dft", "PET-MAD-S 1.6.0", "PET-OMat-S 1.0.0", "dft-python", "dft-python", "simple-dftd3 1.7"], "r²SCAN+rVV10": {"core_hours": 5073.1, "card_hours": 3.25}, "rev-vdW-DF2": {"core_hours": 526.47}, "optB88-vdW": {"core_hours": 655.86}, "HSE06-D3(BJ)": {"core_hours": 34.07, "card_hours": 0.3}, "ωB97M-V": {"core_hours": 98.83, "card_hours": 0.68}, "searches, and other runs": {"core_hours": 2345.36, "card_hours": 0.41}}}